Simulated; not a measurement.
{"formula": "LiTl2CmCl6", "space_group": "P-1", "property": "relaxed structure and formation energy", "method": {"name": "r²SCAN+rVV10", "program": "dft", "known_error": "On compounds of Pa to Cm in our tests, with or without rVV10, it missed over 50 measured formation enthalpies by 0.07 to 0.08 eV per atom and 147 volumes by 2.2% on average."}, "notes": ["DFT took every step of the relaxation. No distortion of lower symmetry was looked for, except any that an order of spins or orbitals brings, so the crystal may be unstable against one.", "The values with spin–orbit coupling rest on a further run, with no atom moved and the spins started along c. All the others leave it out. With Pa to Cm we haven't tested the coupling's effect on the formation energy against measurement, and it can differ much between functionals and between programs.", "The hull is built from a list of measured and predicted phases of these elements, in the same method. Most of those were relaxed by a learned potential and then loosely by DFT, which in a few left the potential's cell as it was.", "In our tests the cohesive energies of Th to Cm missed by up to 1 eV per atom.", "Without spin–orbit coupling, which lowers free atoms of Tl, Pb, Bi and Po, the cohesive energy is too high.", "The density takes Cm's mass number as 247.", "A label such as Li1 counts that element's sites, in the structure's order.", "Our list of phases has no other structure of this formula, so none was compared.", "Nearly all the compounds of Cm from which the hull is built are copies of like elements' compounds, so a missing competing phase is likelier than usual.", "Curium has no stable isotope, so this crystal is radioactive.", "Without spin–orbit coupling, the gap in r²SCAN+rVV10 of a halide of Tl or Pb is typically about 10% too narrow.", "With spin–orbit coupling a gap in r²SCAN+rVV10 is usually too narrow, so it needn't be nearer the real one than the gap without.", "r²SCAN+rVV10 can choose the wrong magnetic order, or give one to a crystal that really has none."], "values": {"formation_energy_eV_per_atom": -1.951, "energy_above_hull_meV_per_atom": 42, "cohesive_energy_eV_per_atom": 3.79, "band_gap_eV": 3.97, "gap_is_direct": false, "least_direct_gap_eV": 4.01, "density_g_per_cm3": 5.42, "volume_Å3_per_atom": 26.84, "magnetic_order": "ferrimagnetic", "kind_of_order_is_decided_in_this_method": false, "net_moment_μB_per_formula_unit": 0.0, "formation_energy_with_spin_orbit_eV_per_atom": -1.905, "band_gap_with_spin_orbit_eV": 3.57, "dimensions_of_bonding": 3, "is_polar": false, "nearest_neighbours_Å": {"Li–Cl": 2.5, "Cm–Cl": 2.68, "Tl–Cl": 3.18}, "neighbours": {"Li1 and Li2": "6 Cl at 2.50 to 2.60 Å [LiCl₆ octahedron]", "Tl1": "8 Cl at 3.27 to 3.64 Å [2 more Cl at 3.99 to 4.10 Å]", "Tl2": "6 Cl at 3.18 to 3.47 Å [4 more Cl at 3.89 to 3.96 Å]", "Cm1 and Cm2": "6 Cl at 2.68 to 2.70 Å [CmCl₆ octahedron]", "Cl1, Cl2, Cl3, Cl5 and Cl6": "1 Li at 2.50 to 2.60 Å, 1 Cm at 2.68 to 2.70 Å and 2 Tl at 3.18 to 3.45 Å", "Cl4": "1 Li at 2.57 Å, 1 Cm at 2.69 Å and 4 Tl at 3.45 to 3.64 Å"}, "lowest_mixture_of_other_formulas": [{"formula": "Tl2CmCl5", "space_group": "Pnma", "share_of_atoms": 0.8, "formation_energy_eV_per_atom": -1.961, "structure_is_by_analogy": true}, {"formula": "LiCl", "space_group": "Fm-3m", "share_of_atoms": 0.2, "formation_energy_eV_per_atom": -2.126, "structure_is_from": "the Materials Project"}], "energy_above_that_mixture_meV_per_atom": 42}, "structure": {"cell": {"a": 7.257, "b": 7.311, "c": 10.126, "alpha": 89.71, "beta": 89.71, "gamma": 87.6}, "sites": [["Li", "1a", 0, 0, 0], ["Li", "1h", 0.5, 0.5, 0.5], ["Tl", "2i", 0.0067, 0.5017, 0.745], ["Tl", "2i", 0.4954, 0.9933, 0.238], ["Cm", "1b", 0, 0, 0.5], ["Cm", "1e", 0.5, 0.5, 0], ["Cl", "2i", 0.0553, 0.9391, 0.2416], ["Cl", "2i", 0.2208, 0.2878, 0.4974], ["Cl", "2i", 0.24, 0.7585, 0.9425], ["Cl", "2i", 0.2479, 0.2412, 0.0025], ["Cl", "2i", 0.287, 0.77, 0.5567], ["Cl", "2i", 0.4444, 0.5589, 0.2587]], "relaxed_in": "r²SCAN+rVV10", "before_relaxation": {"source": "a guess, made by putting other elements into another crystal's structure, with its cell estimated from like compounds, by learned potentials and a fit to DFT's volumes", "space_group": "P-1", "cell": {"a": 7.324, "b": 7.338, "c": 10.221, "alpha": 89.93, "beta": 89.94, "gamma": 88.05}, "sites": [["Li", "1a", 0, 0, 0], ["Li", "1h", 0.5, 0.5, 0.5], ["Tl", "2i", 0.006, 0.5031, 0.7453], ["Tl", "2i", 0.4928, 0.9963, 0.239], ["Cm", "1b", 0, 0, 0.5], ["Cm", "1e", 0.5, 0.5, 0], ["Cl", "2i", 0.0486, 0.9506, 0.2449], ["Cl", "2i", 0.2207, 0.2847, 0.4991], ["Cl", "2i", 0.2405, 0.7535, 0.9518], ["Cl", "2i", 0.2521, 0.2423, 0], ["Cl", "2i", 0.2818, 0.7721, 0.5493], ["Cl", "2i", 0.4513, 0.5489, 0.2556]]}}, "notes_on_the_results": {"notes": ["Through its 6 Cl, Li1 shares edges with 8 Tl, and corners with 6 Cm. Through its 6 Cl, Li2 shares edges with 4 Tl, and corners with 4 Tl and 6 Cm. Through its 8 Cl, Tl1 shares edges with 4 Li, 4 Tl and 4 Cm, and corners with 4 Tl. Through its 6 Cl, Tl2 shares edges with 2 Li, 3 Tl and 2 Cm, and corners with 2 Li, 4 Tl (Tl–Cl–Tl 90 to 178°) and 2 Cm. Through its 6 Cl, Cm1 shares edges with 4 Tl, and corners with 6 Li and 4 Tl. Through its 6 Cl, Cm2 shares edges with 8 Tl, and corners with 6 Li.", "The formation energy is relative to bcc Li, hcp Tl, antiferromagnetic distorted double hcp Cm and Cl₂ molecules.", "The relaxed crystal is itself among the listed phases, one built by analogy with a form of LiTl₂YCl₆.", "The magnetic order is undecided, since the lowest states are too close to rank with confidence. Its opposed Cm moments are equal, as in an antiferromagnet, and it counts as ferrimagnetic only because no symmetry relates their sites. The spins lie 7.1 Å or more apart and hardly couple, so they would be paramagnetic at all but the lowest temperatures.", "The band gap runs from the top of the valence bands at the zone-boundary point k = (0, 0, 0.5) in the spin of the negative moments to the bottom of the conduction bands at the zone-boundary point k = (0.5, 0.5, 0) in the other. The least direct gap within one spin lies at the zone-boundary point k = (0.5, 0, 0). Here k is in the reciprocal axes of the conventional cell."]}, "run_times": {"relaxation_and_ground_state": ["r²SCAN+rVV10 single point, 18 runs (spin-polarised): from 15 s (20 atoms, 24 k-points, light settings) to 76 s (40 atoms, 12 k-points, light settings) on 16 vCPUs, summing to 14 min.", "r²SCAN+rVV10 relaxation, 5 runs (spin-polarised): from 2.8 min (20 atoms, 72 k-points, 2 steps) to 7.0 min (40 atoms, 36 k-points, 2 steps) on 16 vCPUs (Intel Xeon), summing to 22 min.", "r²SCAN+rVV10 single point with band energies, 3 runs (20 atoms, spin-polarised): from 42 s (12 k-points, bands at 14 k-points) to 3.0 min (72 k-points, bands at 89 k-points) on 16 vCPUs (Intel Xeon), summing to 6.1 min.", "r²SCAN+rVV10+SOC single point with band energies, 2 runs (20 atoms, 12 k-points): 3.5 min (bands at 14 k-points) and 42 min (with a search for the band edges over many further k-points) on 16 vCPUs (Intel Xeon).", "Together these used 23 vCPU-hours."]}}